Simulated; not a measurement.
{"formula": "K2NpI6", "space_group": "R-3", "property": "magnetic ground state among collinear orders", "method": {"name": "r²SCAN+rVV10", "program": "dft", "known_error": "On compounds of Ce, Yb and the actinides in our tests, it told rightly whether a magnet has a net moment or is an antiferromagnet in 29 of 41, and gave moments to 30 of 43 that have no magnetic order."}, "notes": ["The moments are spins alone, and a site's is that within a sphere whose radius is about 0.4 of its atom's shortest bond.", "The values with spin–orbit coupling rest on a further run, with no atom moved and the spins started along c. All the others leave it out. A small change in an actinide's spin doesn't show that the coupling matters little.", "A partly filled 5f shell has several states in r²SCAN, and a calculation can end in one that is up to 0.1 eV per atom above the lowest, with another gap and another ranking of the magnetic orders.", "The moments on neptunium are the spins alone, without the orbital moment, which opposes the spin and is usually as large or larger. The real moments on neptunium, and their order, may be quite different, or they may vanish.", "r²SCAN puts the filled 5f levels of neptunium too high and the empty ones too low, so the real gap may be much wider than r²SCAN's, as it was by 1.5 to 2 eV in our tests of three dioxides.", "With spin–orbit coupling a gap in r²SCAN+rVV10 is usually too narrow, so it needn't be nearer the real one than the gap without."], "caution": "Some of these results are doubtful; see the notes after them.", "structure": {"cell": {"a": 8.281, "c": 19.811}, "sites": [["K", "6c", 0, 0, 0.2842], ["Np", "3a", 0, 0, 0], ["I", "18f", 0.0774, 0.3285, 0.0862]], "relaxed_in": "r²SCAN+rVV10", "starting_structure": "a calculated one, made by putting other elements into a structure from the Materials Project or the Crystallography Open Database and relaxing it with the learned potential PET-OMat"}, "values": {"magnetic_order": "antiferromagnetic", "kind_of_order_is_decided_in_this_method": true, "net_moment_μB_per_formula_unit": 0.0, "site_moments_μB": {"Np": [3.16, -3.16], "I": [0.04, -0.04]}, "with_spin_orbit": {"sizes_of_spin_moments_μB": {"Np": 3.0}}, "without_it_on_the_same_k_points": {"sizes_of_spin_moments_μB": {"Np": 3.16}}, "list_of_orders": [{"order": "the ground state's order (spins opposed in all of the Np–Np pairs at 8.15 Å)", "energy_meV_per_magnetic_atom": -1.4}, {"order": "spins opposed in 2/3 of the Np–Np pairs at 8.15 Å", "energy_meV_per_magnetic_atom": -1.0}, {"order": "spins opposed in 1/3 of the Np–Np pairs at 8.15 Å", "energy_meV_per_magnetic_atom": -0.8}, {"order": "parallel spins", "energy_meV_per_magnetic_atom": 0}]}, "ground_state": {"method": "r²SCAN+rVV10", "program": "dft", "energy_above_hull_meV_per_atom": 22}, "notes_on_the_results": {"notes": ["By their coarse meshes of k-points, the list's energies can be several meV off.", "The crystal's relaxation moved far from the starting structure.", "The crystal lies 22 meV per atom above another structure of this formula, one from Alexandria in space group P2_1/c.", "Spins are opposed in all of the Np–Np pairs at 8.15 Å and in none at 8.28 Å. The spins form alternating (001) layers, 6.6 Å apart. With its spins parallel, the net moment is 3.00 μB per formula unit, which counts the spin outside the spheres too. The spins lie 8.2 Å or more apart and hardly couple, so they would be paramagnetic at all but the lowest temperatures.", "This is the lowest state found from eight collinear starts. The list's distances and energies, per Np, are from rougher runs with fewer k-points, on the structure relaxed from parallel spins. With the full k-points, and relaxed only where that promised a gain, this state lies 1.3 meV per Np below parallel spins. Relaxing this order promised next to no gain, so its structure is the one to which the parallel start relaxed.", "The ground state's band edges weren't searched for again with spin–orbit coupling, so its gap with that may be too wide."]}}